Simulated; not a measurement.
{"formula": "Co4CuGa11", "space_group": "P2/m", "property": "orbital make-up of the electronic states", "method": {"name": "r²SCAN, with Löwdin's projections of the states", "program": "our DFT code", "known_error": "In our tests on 61 crystals, our DFT code and VASP agreed within 0.05 eV on a centre and 1 point on a share nine times in ten, but another choice of orbitals often changes a share by 10 to 60% of itself, and typically moves a centre by 0.1 eV, or by 0.3 for an early metal's d and 0.7 for a metal's p."}, "notes": ["Our DFT code projects the states on free atoms' orbitals, made orthogonal by Löwdin's method, and our own script averages over energy, so counts and shares are approximate.", "A shell's centre is the mean energy of the middle 80% of its filled states, over all its element's atoms, and its marks are the means around their 10% and 90% points. Its count includes its share of the bonds, so a formally empty shell has one too.", "Energies are from the Fermi level, and states are counted down to −12 eV, or −17 for Ga 4s and Ga 4p. A shell may have gaps between its marks, so its centre is a mean and needn't be a level. Weight in a distant band can pull a mark far out, and the centre too.", "Densities of states are of both spins, and are converged to about 5%, except beside narrow peaks and in dips. Those at the Fermi level are averaged over about 0.1 eV, so beside a steep edge they take in its tail.", "The rest of the states lies in shells that aren't named, such as most elements' outer s, or in no orbital, as between the atoms. Most metals' empty p shells aren't projected on, so their neighbours' counts and shares take in part of that weight.", "The remaining notes are on the crystal's structure and ground state.", "r²SCAN puts the magnetic metals Cr, Fe and Co too low in energy beside many of their compounds, so one that has been made can seem unstable, most of all where that element is among its competing phases."], "caution": "The crystal's structure or ground state is in some doubt; see the notes after the results.", "values": {"filled_shells": {"Co 3d": {"electrons_per_atom": 8.0, "centre_eV": -2.31, "lower_mark_eV": -4.1, "upper_mark_eV": -1.1}, "Cu 3d": {"electrons_per_atom": 9.7, "centre_eV": -3.18, "lower_mark_eV": -4.3, "upper_mark_eV": -1.9}, "Ga 4s": {"electrons_per_atom": 1.1, "centre_eV": -6.69, "lower_mark_eV": -10.4, "upper_mark_eV": -2.8}, "Ga 4p": {"electrons_per_atom": 2.1, "centre_eV": -4.3, "lower_mark_eV": -9.1, "upper_mark_eV": -1.2}}, "states_at_the_fermi_level_per_eV_per_atom": 0.29, "mean_states_per_eV_per_atom_in_ranges_from_the_fermi_level": {"−1.5 to 0 eV": 0.42, "−0.3 to 0 eV": 0.16, "0 to 0.3 eV": 0.38, "0 to 1.5 eV": 0.39}, "shares_at_the_fermi_level_percent": {"Co 3d": 56, "Ga 4p": 36, "Ga 4s": 5, "Cu 3d": 1, "the rest": 2}, "states_at_the_fermi_level_per_eV_per_atom_of_its_element": {"Co 3d": 0.65, "Cu 3d": 0.052, "Ga 4s": 0.02, "Ga 4p": 0.15}}, "structure": {"cell": {"a": 6.174, "b": 6.28, "c": 6.24, "beta": 90.72}, "sites": [["Co", "2m", 0.1623, 0, 0.6399], ["Co", "2n", 0.3472, 0.5, 0.1555], ["Cu", "1a", 0, 0, 0], ["Ga", "1b", 0, 0.5, 0], ["Ga", "1g", 0.5, 0, 0.5], ["Ga", "1h", 0.5, 0.5, 0.5], ["Ga", "4o", 0.146, 0.2304, 0.3271], ["Ga", "4o", 0.3381, 0.2525, 0.853]], "relaxed_in": "r²SCAN", "starting_structure": "a guess, made by putting other elements into another crystal's structure, and relaxing or resizing it with learned potentials"}, "ground_state": {"method": "r²SCAN", "program": "our DFT code", "energy_above_hull_meV_per_atom": 13, "magnetic_order": "ferromagnetic"}, "notes_on_the_results": {"notes": ["Within 1.5 eV of the Fermi level the density of states, per eV and atom and averaged over about 0.1 eV, is highest (0.85) at the lower end of that range. Within 1.5 eV of the Fermi level it is lowest (0.14) at −0.15 eV.", "The remaining notes are on the crystal's structure and ground state.", "DFT often gives a metal weak moments that the real one lacks, so this one's may not be real."]}, "run_times": {"this_property": ["Our DFT code, r²SCAN single point with density of states (16 atoms, 6×6×6 k-mesh, 11×11×11 k-mesh for the density of states, spin-polarised): 3.6 min on 16 vCPUs (AMD EPYC)."]}}